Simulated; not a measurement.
{"formula": "MgZn7Se8", "space_group": "F-43m", "property": "a dopant's or impurity's charge states, levels and formation energy", "of": {"defect": "Mn on Mg's site"}, "series": ["Guests on Mg's site in MgZn7Se8 (F-43m)", "Mn on Mg's site in different crystals"], "results": {"r²SCAN": {"method": {"name": "r²SCAN supercell at one k-point, searched from several starting structures in PBEsol, corrected for its size, and set against HSE06's band edges, with the energies of the states that are stable or nearly so from a larger supercell of 128 atoms", "program": "VASP 6.6.1 for the supercells and the alignment of the band edges, and our DFT code for the host's permittivities, gap in HSE06 and competing phases, with our own scripts for the search, the relaxations and the size correction", "known_error": "As it's run here, against 45 measured levels of 3d metals on a site (19 in Si or Ge), this method was 0.21 eV off on average, or 17% of the gap (101% at worst), and mostly too high, where guessing mid-gap is 24% off. Any that it didn't find in the gap (8) count as at its edge. That missed our pass mark, since it often mistook the change from one guest to another. As it's run here, 30 levels of 3d metals were 0.19 eV from measured ones on average, or 22% of their mean depth, and mostly too high. Any that it didn't find in the gap (1) count as at its edge. The tests of the method as it's run here weren't blind: the calculation, and our rules for which values count, were refined after results on those cases had been seen, though nothing was fitted to them. With earlier builds and no larger supercell, a blind test passed our mark on 28 levels of Ti to Cu, nearly all in tetrahedral semiconductors, whose depths were 0.18 eV from measured ones on average (21% of the mean depth), though both in gaps of over 3.5 eV were 0.8 eV too high. Formation energies were checked only for 8 interstitial 3d metals in Si, and were 0.43 eV (16%) from measured ones on average, and mostly too low.", "formation_energies": "They are VASP's, all lowered by 0.02 eV, which is our DFT code's difference from it on single points at a charge of 0, each with its own elements. That is because VASP's PAW files here are lighter."}, "values": {"host_band_gap_in_HSE06_eV": 2.5, "stable_charges": [0], "further_charges_may_be_stable": true, "transition_levels": [], "formation_energy_with_fermi_level_at_valence_band_top_eV": {"+2": 0.34, "+1": 0.03, "0": -0.01}, "formation_energy_with_fermi_level_in_mid_gap_eV": -0.01, "growth_for_these_energies": {"favours_the_defect": "most", "chemical_potentials_from_elements_at_0_K_eV": {"Mn": -1.87, "Mg": -2.8}, "in_equilibrium_with": ["the phases into which the crystal would decompose, in its place", "solid MnSe from the Materials Project", "solid MgSe from the Materials Project"]}, "unpaired_electrons": {"0": 5}}, "bader_charges": {"method": "Bader's partition of r²SCAN's density in our DFT code, on VASP's structures and spins, in units of e. They are usually much smaller than formal charges.", "by_the_cell's_charge": {"0": {"guest": 1.13, "atom_that_it_replaces": 1.64, "nearest_neighbours": [{"element": "Se", "count": 4, "mean_charge": -0.91, "in_the_perfect_crystal": -1.04}]}}}, "second_code": {"method": "Our DFT code repeated the stable states in r²SCAN as single points on VASP's structures and spins, with its own PAW files and its own energies of the elements. It then searched each for a lower electronic state, with the spin free and the atoms held. The structures, the band edges, any change in a larger supercell and any hydrogen-like estimate are taken from the first calculation, so those aren't checked.", "formation_energy_from_the_elements_in_mid_gap": {"VASP_eV": 0.92, "dft_eV": 0.91, "difference_as_percent": -1.7}, "search_by_charge": {"0": "It found no state more than 0.05 eV lower."}}}, "HSE06": {"method": {"name": "HSE06 supercell at one k-point, with the atoms relaxed from where r²SCAN left them after a search in PBEsol, and corrected for its size, with r²SCAN's changes of energy in a larger supercell of 128 atoms", "program": "Our DFT code, after the semilocal runs in VASP 6.6.1, with our own scripts for the search, the relaxations and the size correction", "known_error": "As it's run here, against 45 measured levels of 3d metals on a site (19 in Si or Ge), this method was 0.18 eV off on average, or 16% of the gap (101% at worst), where guessing mid-gap is 24% off. Any that it didn't find in the gap (7) count as at its edge. That missed our pass mark, since it often mistook the change from one guest to another. As it's run here, 30 levels of 3d metals were 0.18 eV from measured ones on average, or 21% of their mean depth. Any that it didn't find in the gap (5) count as at its edge. The tests of the method as it's run here weren't blind: the calculation, and our rules for which values count, were refined after results on those cases had been seen, though nothing was fitted to them."}, "values": {"host_band_gap_eV": 2.5, "stable_charges": [0], "transition_levels": []}}, "DD-RSH-CAM": {"method": {"name": "DD-RSH-CAM supercell at one k-point, with the atoms relaxed from where r²SCAN left them after a search in PBEsol, and corrected for its size, with r²SCAN's changes of energy in a larger supercell of 128 atoms", "program": "Our DFT code, after the semilocal runs in VASP 6.6.1, with our own scripts for the search, the relaxations and the size correction", "known_error": "As it's run here, against 42 measured levels of 3d metals on a site (19 in Si or Ge), this method was 0.23 eV off on average, or 19% of the gap (89% at worst), where guessing mid-gap is 24% off. Any that it didn't find in the gap (7) count as at its edge. That missed our pass mark, since it often mistook the change from one guest to another. It gave no value for 3 more. As it's run here, 27 levels of 3d metals were 0.44 eV from measured ones on average, or 51% of their mean depth. We count that as a miss. Any that it didn't find in the gap (7) count as at its edge. It gave no value for 3 more, which may be the harder ones. The tests of the method as it's run here weren't blind: the calculation, and our rules for which values count, were refined after results on those cases had been seen, though nothing was fitted to them."}, "values": {"host_band_gap_eV": 3.2, "stable_charges": [0], "transition_levels": []}}}, "formation_energy_from_the_elements_in_mid_gap": {"about": "The guest comes from its element at 0 K, and any atom that it replaces returns to its own, so no compound limits their chemical potentials. The Fermi level is in the middle of HSE06's gap, and each method has its own lowest charge there. The elements have r²SCAN's structures and magnetic orders in each method, but for weak moments and moves worth under 0.05 eV, and any change that r²SCAN found in a larger supercell is added in each. Unless it's noted otherwise, the r²SCAN and rev-vdW-DF2 values are VASP's, shifted by our DFT code's difference from it on single points in r²SCAN. The HSE06 value comes from the same code and supercells as its levels, with no dispersion forces. The rev-vdW-DF2 value comes from single points in VASP on r²SCAN's structures and spins, at each charge within 0.5 eV of the lowest in r²SCAN. HSE06's and rev-vdW-DF2's formation energies haven't been checked against measurements. HSE06's value rests on elemental Mn, and a hybrid is poorly suited to a magnetic metal.", "r²SCAN": {"program": "VASP, shifted towards our DFT code", "charge": 0, "energy_eV": 0.91}, "HSE06": {"program": "our DFT code", "charge": 0, "energy_eV": 0.17, "by_charge_with_fermi_level_at_valence_band_top_eV": {"0": 0.17}}, "rev-vdW-DF2": {"program": "VASP, shifted towards our DFT code", "charge": 0, "energy_eV": 1.63}, "agreement": {"on_the_sign": "they agree", "spread_eV": 1.46, "spread_as_percent_of_the_mean_size": 162}}, "explaining_quantities": {"about": "These are for the first supercell, and the charges that came out stable, except those whose energy is only an estimate. Each functional relaxes from the last one's structure, and stops once it's predicted to gain under 8 meV more (16 in r²SCAN, after its first step), so distances may be a few hundredths of an Å off its own minimum, or still the last one's. One k-point can split bonds that should be equal, by as much as 6% for a soft centre in a narrow gap, and so a splitting of that size doesn't show a real distortion. A guest's move off its site may be false too. Orbitals are Kohn–Sham ones at the supercell's one k-point, which misses the band edges, and count from that functional's own valence-band top with no correction for the cell's charge, so they aren't transition levels. The nearest atoms needn't all be bonded.", "host_band_edges_on_r²SCAN's_structure_with_the_mean_potentials_aligned": {"r²SCAN": {"valence_band_top_eV": 0.0, "conduction_band_bottom_eV": 1.95}, "HSE06": {"valence_band_top_eV": -0.34, "conduction_band_bottom_eV": 2.16}}, "host_static_permittivity_in_r²SCAN_principal_values": [9.2, 9.2, 9.2], "r²SCAN": {"moments_and_shares": "within VASP's atomic spheres", "nearest_atoms_of_the_replaced_atom_Å": {"Se": [2.52, 2.52, 2.52, 2.52]}, "by_charge": {"0": {"nearest_atoms_Å": {"Se": [2.52, 2.52, 2.52, 2.52]}, "guest_off_its_site_Å": 0.01, "largest_move_of_a_host_atom_Å": 0.02, "the_cell's_moment_μB": 5, "moment_on_the_guest_μB": 4.37, "highest_filled_orbital": {"eV": 0.05, "percent_on_the_guest": 16}, "lowest_empty_orbital": {"eV": 2.76, "percent_on_the_guest": 5}}}}, "HSE06": {"moments_and_shares": "Hirshfeld's and Voronoi's, in our DFT code", "nearest_atoms_of_the_replaced_atom_Å": {"Se": [2.52, 2.52, 2.52, 2.52]}, "by_charge": {"0": {"nearest_atoms_Å": {"Se": [2.51, 2.51, 2.51, 2.51]}, "guest_off_its_site_Å": 0.01, "largest_move_of_a_host_atom_Å": 0.02, "the_cell's_moment_μB": 5, "moment_on_the_guest_μB": 4.56, "highest_filled_orbital": {"eV": -0.03, "percent_on_the_guest": 6}, "lowest_empty_orbital": {"eV": 3.35, "percent_on_the_guest": 1}}}}, "DD-RSH-CAM": {"moments_and_shares": "Hirshfeld's and Voronoi's, in our DFT code", "nearest_atoms_of_the_replaced_atom_Å": {"Se": [2.51, 2.51, 2.51, 2.51]}, "by_charge": {"0": {"nearest_atoms_Å": {"Se": [2.53, 2.53, 2.53, 2.53]}, "guest_off_its_site_Å": 0.0, "largest_move_of_a_host_atom_Å": 0.02, "the_cell's_moment_μB": 5, "moment_on_the_guest_μB": 4.7, "highest_filled_orbital": {"eV": -0.07, "percent_on_the_guest": 2}, "lowest_empty_orbital": {"eV": 4.05, "percent_on_the_guest": 1}}}}}, "structure": {"host": {"relaxed_in": "r²SCAN", "relaxed_by": "our DFT code", "cell": {"a": 11.404}, "sites": [["Mg", "4a", 0, 0, 0], ["Zn", "4b", 0.5, 0.5, 0.5], ["Zn", "24g", 0.0001, 0.25, 0.25], ["Se", "16e", 0.128, 0.128, 0.128], ["Se", "16e", 0.6251, 0.6251, 0.6251]], "starting_structure": "an ordered model of a disordered alloy, made by putting other elements into a structure from the Materials Project or the Crystallography Open Database and relaxing it with the learned potential PET-OMat"}, "defect_in_r²SCAN": {"supercell_vectors_Å": [[0.0, 11.404, 0.0], [-11.404, 0.0, 0.0], [0.0, 0.0, 11.404]], "the_16_nearest_atoms_from_the_guest_by_charge_Å": {"0": [["Se", -1.45, -1.46, 1.46], ["Se", 1.46, 1.45, 1.46], ["Se", 1.45, -1.46, -1.45], ["Se", -1.46, 1.45, -1.45], ["Zn", 2.84, 2.83, 0.0], ["Zn", 0.0, 2.83, -2.84], ["Zn", 2.84, -0.01, -2.84], ["Zn", -0.01, 2.83, 2.85], ["Zn", -2.85, -0.02, -2.84], ["Zn", -2.85, 2.83, 0.01], ["Zn", -0.01, -2.85, -2.83], ["Zn", 2.84, -0.02, 2.85], ["Zn", 2.84, -2.86, 0.02], ["Zn", -2.85, -0.01, 2.85], ["Zn", 0.0, -2.85, 2.85], ["Zn", -2.85, -2.85, 0.0]]}}}, "notes": {"on all the methods": ["Charges from +3 to −1 were calculated, in a supercell of 64 atoms whose images lie 11.4 Å apart. There, at one mean-value k-point, away from Γ, VASP relaxed 37 defect structures with PBEsol, and then, with r²SCAN, the best at each charge that the defect held. A relaxation stops, often at its first step in the second functional, once it is predicted to gain under 4 meV more in the first or 8 meV in the second (16 after its first step), and that gain is counted. One that runs out of steps may have up to 50 meV left. The size correction (after Kumagai and Oba) uses a static permittivity of 9.2. Of the structures in PBEsol, 12 began from random distortions, at charges of +2, +1 and 0. Where PBEsol left other forms near the best there, the lowest few were relaxed in r²SCAN too. That stage found no clearly lower state that is counted.", "Only the nearest neighbours are listed, so longer bonds may be left out.", "Every value leaves out spin–orbit coupling, which in r²SCAN narrows the host's gap by 0.12 eV (6%).", "The host was relaxed with its symmetry kept. On a coarser k-mesh that both codes took, VASP's gap with the supercell's PAW files differs from our DFT code's in HSE06 by −0.019 eV (−0.7%), and in DD-RSH-CAM by −0.023 eV (−0.7%).", "DD-RSH-CAM's share of exact exchange comes from the electronic permittivity in r²SCAN, and wasn't made self-consistent. Fitted to the screening in the random-phase approximation on r²SCAN's bands, its inverse range is 1.22 Å⁻¹.", "The search can still miss a lower structure. In 91 settled defects of a random sample, twelve further random starting structures at each charge that they held lowered the least energy at some Fermi level by over 0.1 eV in 11, in r²SCAN's first supercell. The median of those falls was 0.4 eV (17% of the gap), and the largest 1.9 eV. Counting unstable charges too, 27 of 424 states fell by over 0.1 eV. This record's values include no such further random structures.", "To scale any error here, 0.1 eV is 4% of this crystal's gap in HSE06. The tests and other runs of ours that the methods' notes cite mostly used earlier builds of the programs."], "on r²SCAN": ["Aligned by the mean electrostatic potential, HSE06's valence-band top lies 0.34 eV below r²SCAN's, and its conduction-band bottom 0.20 eV above r²SCAN's, whose gap is 1.95 eV with the supercell's settings. Unless it is said below, a deep level stays put while those edges move, so its depth changes by that edge's shift.", "With r²SCAN, VASP also relaxed the states that are stable or nearly so in a larger supercell, of 128 atoms whose images lie 16.1 Å apart, and corrected them likewise. That changed their energies by −0.01 eV at +1 and 0.00 eV at 0. The results include those changes, while the structures are the first cell's. Any other charge takes the change of the nearest one that was repeated. Counting from the valence-band top, the first cell alone gave no level in the gap.", "The defect is neutral at every Fermi level, with no level in the gap. No positive state was found to be stable in the gap (though the crossing (+1/0) lies only 0.04 eV inside the valence band).", "At a charge of 0, with five unpaired electrons and 97% of the atoms' spin on one Mn, it has 4 Se at 2.52 Å, where Mg had 4 Se at 2.53 Å.", "These energies put the crystal 8 meV per atom above its competing phases of other formulas, which is within the functional's error, so it is taken as level with them, which narrows the chemical potentials' range or fixes them.", "Where Mn has a partly filled d or f shell, its levels are less sure, since r²SCAN misplaces such a shell. At a charge of +3 a state with four unpaired electrons lay lowest in PBEsol, but had some of its charge in a band. So the one that was kept, with two unpaired electrons, may be an excited state, and that charge more stable than it seems. At a charge of +1 the defect misses being stable only because an empty level with a wide orbital is taken to move with the valence-band top. If that level is really the defect's own, the defect may turn positive in the gap after all.", "No formation energy is given at a charge of −1, where the spin that lay lowest in PBEsol had some of its charge in a band, so that the one that was kept may be an excited state.", "When neutral it costs about nothing, so it mixes freely with the host.", "At a charge of +3, +2 and +1, where it isn't stable, the last carriers may be the band's own, which only so small a cell holds near the defect. HSE06 often makes so wide a gap too narrow, by a few tenths of an eV or, in the widest, by over 2 eV, so levels may lie further from one edge or both than is given, and one just inside the true gap may be missed. The edges' error also passes into the formation energies of charged states, and of those with a shallow or localised carrier.", "The chemical potentials rest on energies at 0 K in r²SCAN, by our DFT code, of the elements, the host and any competing phases, each relaxed within its symmetry and searched for lower magnetic states in small cells. Those phases were picked from lists of known and predicted crystals by earlier calculations and learned potentials' estimates, so one may have been missed. Unmeasured cells that seem to be only the host with a little of the guest weren't counted.", "The formation energy depends only on the difference between the two chemical potentials, and other pairs may give the same."], "on HSE06": ["Our DFT code then relaxed the perfect cell and seven of the defect's structures in HSE06, on the same lattice. The perfect cell's atoms hardly moved. The valence-band top and the gap of 2.50 eV are HSE06's by our DFT code for the crystal's own cell, whose atoms were relaxed likewise, but on a k-mesh and with its symmetry kept. That hardly changed the gap.", "At each structure's end our DFT code searched for a lower electronic state, with the net spin free. The atoms were held in that search, so it can miss a state that is lower only once they have moved. At a charge of +3 it found a state 0.11 eV lower, with a net moment of 4.0 μB, which isn't counted, since a carrier is in a band or a wide orbital there, which gains too much by exchange with itself in so small a cell. At a charge of −1 it found a state 1.67 eV lower, with a net moment of 4.0 μB, which isn't counted, since a carrier is in a band or a wide orbital there, which gains too much by exchange with itself in so small a cell.", "With r²SCAN, VASP also relaxed the states that are stable or nearly so in a larger supercell, of 128 atoms whose images lie 16.1 Å apart, and corrected them likewise. That changed their energies by −0.01 eV at +1 and 0.00 eV at 0. HSE06 wasn't run in that cell, and its energies at those charges are given the same changes. Any other charge takes the change of the nearest one that was repeated.", "The defect is neutral at every Fermi level, with no level found in the gap. No positive state was found to be stable in the gap (though the crossing (+1/0) lies only 0.03 eV inside the valence band). No negative state was found to be stable in the gap.", "Counting from the valence-band top, the study from r²SCAN's energies, in the same gap, has no level in the gap.", "At a charge of 0, with five unpaired electrons and 91% of the atoms' spin on one Mn, it has 4 Se at 2.51 Å, where Mg had 4 Se at 2.53 Å.", "The defect's own relaxation in HSE06 gained 0.12 eV at +3, 0.03 eV at +2, 0.01 eV at +1, 0.01 eV at 0 and 0.01 eV at −1.", "Where Mn has a partly filled d or f shell, its levels are less sure, since its starting structures and spins come from semilocal functionals, and a hybrid too can misplace such a shell.", "HSE06 often makes so wide a gap too narrow, by a few tenths of an eV or, in the widest, by over 2 eV, so levels may lie further from one edge or both than is given, and one just inside the true gap may be missed."], "on DD-RSH-CAM": ["Our DFT code then relaxed the perfect cell and seven of the defect's structures in DD-RSH-CAM, on the same lattice. The perfect cell's atoms moved by up to 0.01 Å, which gained 0.02 eV, and the defect's structures were given the same moves beforehand. The valence-band top and the gap of 3.20 eV are DD-RSH-CAM's by our DFT code for the crystal's own cell, whose atoms were relaxed likewise, but on a k-mesh and with its symmetry kept. That hardly changed the gap. DD-RSH-CAM's share of exact exchange falls from 100% at short range to 16% at long range, which is the inverse of the crystal's electronic permittivity, and is half way between at 0.4 Å.", "At each structure's end our DFT code searched for a lower electronic state, with the net spin free. The atoms were held in that search, so it can miss a state that is lower only once they have moved. At a charge of −1 it found a state 2.92 eV lower, with a net moment of 4.0 μB, which isn't counted, since a carrier is in a band or a wide orbital there, which gains too much by exchange with itself in so small a cell.", "With r²SCAN, VASP also relaxed the states that are stable or nearly so in a larger supercell, of 128 atoms whose images lie 16.1 Å apart, and corrected them likewise. That changed their energies by −0.01 eV at +1 and 0.00 eV at 0. DD-RSH-CAM wasn't run in that cell, and its energies at those charges are given the same changes. Any other charge takes the change of the nearest one that was repeated.", "The defect is neutral at every Fermi level, with no level found in the gap. No positive state was found to be stable in the gap. No negative state was found to be stable in the gap.", "Counting from the valence-band top, the study from r²SCAN's energies, in HSE06's gap of 2.5 eV, has no level in the gap.", "At a charge of 0, with five unpaired electrons and 94% of the atoms' spin on one Mn, it has 4 Se at 2.53 Å, where Mg had 4 Se at 2.52 Å.", "In DD-RSH-CAM some of the charge is in a band at a charge of +3, +2 and +1, so those are left out.", "The defect's own relaxation in DD-RSH-CAM gained 0.02 eV at 0 and 0.06 eV at −1.", "Where Mn has a partly filled d or f shell, its levels are less sure, since its starting structures and spins come from semilocal functionals, and a hybrid too can misplace such a shell.", "These further numbers aren't settled. A state at a charge of +1 isn't counted, since some of the charge is in a band. If it is counted, then by DD-RSH-CAM's own states, at +3, +2, +1, 0 and −1, (+1/0) lies 0.10 eV above the valence-band top. The energy of so spread a hole depends on the cell. At its one k-point, the perfect crystal's highest filled level lies 0.13 eV below the valence-band top, and the hole gains up to 0.26 eV by exchange with itself."]}, "run_times": ["HSE06 single point, with a search for lower states, in our DFT code (64 atoms): 500 s on 8 vCPUs (Intel Xeon).", "HSE06 relaxation, with a search for lower states, in our DFT code, 8 runs (64 atoms): 137 to 2,394 s each on 8 vCPUs (AMD EPYC, Intel Xeon).", "HSE06 band edges of the host in our DFT code, 2 runs (16 atoms): 35 to 50 s each on 16 vCPUs (AMD EPYC, Intel Xeon).", "HSE06 relaxation of the host's own cell in our DFT code (16 atoms): 105 s on 8 vCPUs (Intel Xeon).", "DD-RSH-CAM single point, with a search for lower states, in our DFT code (64 atoms): 1,095 s on 8 vCPUs (Intel Xeon).", "DD-RSH-CAM relaxation, with a search for lower states, in our DFT code, 8 runs (64 atoms): 589 to 5,113 s each on 8 vCPUs (AMD EPYC, Intel Xeon).", "DD-RSH-CAM band edges of the host in our DFT code, 2 runs (16 atoms): 53 to 81 s each on 16 vCPUs (AMD EPYC, Intel Xeon).", "DD-RSH-CAM relaxation of the host's own cell in our DFT code (16 atoms): 224 s on 8 vCPUs (Intel Xeon).", "HSE06 single point of a reference in our DFT code, 2 runs (2 to 29 atoms): 19 to 716 s each on 8 vCPUs (AMD EPYC).", "r²SCAN single point, with a search for lower states, in our DFT code, 2 runs (64 atoms): 103 to 297 s each on 8 vCPUs (Intel Xeon).", "r²SCAN single point of a reference in our DFT code, 2 runs (2 to 29 atoms): 9 to 75 s each on 8 vCPUs (AMD EPYC, Intel Xeon)."]}